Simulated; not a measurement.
{"formula": "V12Au3Al", "space_group": "Pmmm", "property": "Mössbauer parameters", "of": {"nucleus": "197Au"}, "method": {"name": "r²SCAN", "program": "dft", "known_error": "Those of linear gold(I) were 11 to 38% too small, and those of square-planar gold(III) up to 1.9 mm/s off, most of all where the measured one is near zero. These runs use the DFT code's usual PAW data, as the ground state did."}, "notes": ["The hyperfine field rests on the calculated magnetic order, leaves out its orbital and dipolar parts, which can be as large, and isn't given as a value. It has hardly been tested at this nucleus, and may be several times off.", "Spin–orbit coupling is left out, which can move the gradients at and beside Au. In our tests it moved some heavy elements' by next to nothing, and Bi's in Bi₂Se₃ by over half.", "The gradients are those of the magnetic state, whose order, uneven filling of the orbitals or slight distortion can give a site a gradient or an asymmetry that the structure's symmetry forbids.", "Where the asymmetry is near 1, the signs and Vzz's axis say little.", "The line was fitted to shifts from −1.47 to +2.45 mm/s, so one outside that range may be further off.", "The remaining notes are on the crystal's structure and ground state.", "r²SCAN can give a metal moments that are too large, or that the real one lacks, and can choose the wrong order."], "caution": "The crystal's structure or ground state is in some doubt; see the notes after the results.", "structure": {"cell": {"a": 4.868, "b": 4.86, "c": 9.733}, "sites": [["V", "2i", 0.2495, 0, 0], ["V", "2j", 0.2561, 0, 0.5], ["V", "2r", 0, 0.5, 0.1232], ["V", "2r", 0, 0.5, 0.3743], ["V", "4v", 0.5, 0.2503, 0.2543], ["Au", "1f", 0.5, 0.5, 0], ["Au", "2q", 0, 0, 0.2502], ["Al", "1h", 0.5, 0.5, 0.5]], "relaxed_in": "r²SCAN", "starting_structure": "a calculated one from the Alexandria database"}, "values": {"sites": {"Au1": {"isomer_shift_mm_per_s": null, "quadrupole_splitting_mm_per_s": -0.25, "Vzz_1e21_V_per_m2": -2.09, "asymmetry": 0.95, "Vzz_axis": "along a", "contact_hyperfine_field_T": null}, "Au2": {"isomer_shift_mm_per_s": null, "quadrupole_splitting_mm_per_s": 0.28, "Vzz_1e21_V_per_m2": 2.6, "asymmetry": 0.21, "Vzz_axis": "at 40° to its shortest bond (to V)", "contact_hyperfine_field_T": null}}}, "ground_state": {"method": "r²SCAN", "program": "dft", "energy_above_hull_meV_per_atom": 15, "magnetic_order": "antiferromagnetic"}, "notes_on_the_results": {"notes": ["The parameters are for atoms at rest. Velocities are for the γ ray of 77.3 keV. The splitting has the sign of eQVzz, for the ground level's tabulated quadrupole moment Q of +547 mb (Stone, IAEA, INDC(NDS)-0833, 2021). A site's number counts its element's sites in the structure's order.", "At Au1 the isomer shift comes out as +6.10 mm/s.", "At Au1 the calculation gives a contact hyperfine field of zero.", "At Au2 the isomer shift comes out as +6.15 mm/s.", "At Au2 the calculation gives a contact hyperfine field of size 5.0 T.", "By Löwdin's projections in the DFT code, Au1's d orbitals hold 9.44 electrons, and dxy + dx²−y² − (dxz + dyz)/2 − dz² is +0.01, with z along the axis of Vzz; Au2's d orbitals hold 9.43 electrons, and dxy + dx²−y² − (dxz + dyz)/2 − dz² is 0.00, with z along the axis of Vzz. These counts move charge from anions to cations, so they compare only between sites with like neighbours, and to about 0.03 electron. A positive imbalance makes Vzz more positive, but uneven p orbitals, which aren't counted, often outweigh it.", "The isomer shift is against a source in Pt, from the density at the nucleus by a straight line that is fitted to the measured shifts of 12 sites. It misses those by nearly a fifth of their range, so the shift isn't given as a value.", "The remaining notes are on the crystal's structure and ground state.", "In its magnetic order, a distortion strains the crystal by up to 0.2% and shifts atoms by up to 0.05 Å, which is averaged out in the structure that is given."]}, "run_times": {"this_property": ["r²SCAN single point with electric field gradients (16 atoms, 800 k-points, spin-polarised): 8.8 min on 16 vCPUs (Intel Xeon).", "r²SCAN single point with electric field gradients on a coarser k-mesh as a check (16 atoms, 384 k-points, spin-polarised): 3.6 min on 16 vCPUs (Intel Xeon).", "r²SCAN single point (16 atoms, 384 k-points, spin-polarised): 7.3 min on 16 vCPUs (AMD EPYC).", "Together these used 5.2 vCPU-hours."]}}